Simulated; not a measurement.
{"formula": "Mn2SiO4", "space_group": "Pnma", "property": "the elastic constants, and the bulk, shear and Young's moduli", "method": {"name": "small strains, starting from the crystal as relaxed in PBE+U (U = 3.9 eV on Mn)", "program": "our DFT code", "run_in": "PBE+U", "as_run": ["Our DFT code strained the relaxed crystal, in PBE+U."], "in_general": "The cell is strained slightly along each independent direction, its atoms are relaxed, and the elastic constants are read from the stresses, in the ground state's own method and magnetic order. The moduli are Hill's means for a dense polycrystal at 0 K. They say how a perfect crystal gives at first, and nothing of when it yields or breaks. Our DFT code, VASP or ABINIT gives the forces and stresses, and our own scripts fit the constants to them. Outside our DFT code they also relax the atoms, and they correct VASP's stress for its cutoff."}, "notes": ["Our DFT code strained the relaxed crystal, in PBE+U."], "values": {"bulk_modulus_in_GPa": 113, "shear_modulus_in_GPa": 46, "Young's_modulus_in_GPa": 122}, "structure": {"cell": {"a": 10.794, "b": 6.336, "c": 4.967}, "sites": [["Mn", "4a", 0, 0, 0], ["Mn", "4c", 0.2193, 0.25, 0.4885], ["Si", "4c", 0.4037, 0.25, 0.927], ["O", "4c", 0.0458, 0.25, 0.7096], ["O", "4c", 0.4057, 0.25, 0.2565], ["O", "8d", 0.1633, 0.5418, 0.287]], "relaxed_in": "PBE+U (U = 3.9 eV on Mn)", "starting_structure": "a measured one from the Crystallography Open Database"}, "notes_on_the_results": {"notes": ["Elastic constants in GPa (atoms relaxed under strains of about 1%, x along a and y in the plane of a and b): C₁₁ = 147, C₁₂ = 80.7, C₁₃ = 75.0, C₂₂ = 181, C₂₃ = 82.2, C₃₃ = 224, C₄₄ = 46.3, C₅₅ = 47.8, C₆₆ = 36.2.", "A polycrystal, by Hill's mean: bulk modulus 113 GPa, shear modulus 46.1 GPa, Young's modulus 122 GPa, Poisson's ratio 0.32."]}, "run_times": {"this_calculation": ["Our DFT code, PBE+U relaxation in a fixed cell for the elastic constants, 7 runs (28 atoms, 60 k-points, spin-polarised): from 1.7 min (6 steps) to 3.2 min (9 steps) on 16 vCPUs, summing to 18 min."]}}